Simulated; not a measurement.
{"formula": "YOF", "space_group": "Pnma", "property": "doping limits", "method": {"name": "r²SCAN supercells of the charged native defects, at one k-point, relaxed in VASP, given their energies by single points in our DFT code, corrected for their size, and set against HSE06's band edges", "program": "VASP 6.6.1 for the supercells' structures, with our DFT code for their energies, our DFT code for the band edges and the permittivity, and pydefect 0.10.1 for the correction", "known_error": "Where two crystals' limits differed by 0.75 eV or more, the one with the lower value had reached the higher measured carrier density in 26 of 26 p-type pairs, mostly against three oxides, and 36 of 47 n-type ones, and in wide gaps the limits can be too hopeful by 0.7 eV or more. Those tests had VASP's energies for the supercells, and not our DFT code's. The cells weren't relaxed again in our DFT code, which would usually change the energies only slightly."}, "notes": ["The limits are from vacancies of Y, O and F; interstitial Y, O and F; the antisites F on O, F on Y, O on Y, Y on F, Y on O and O on F. Net charges are in brackets, with any spin. With its electrons paired, each is taken at its usual charges, or, if it has none, at growing charges of both signs, up to one that is too great for it, and beyond 4 only as far as its ions' full charges lead. Unpaired electrons are tried where one of those states has a level for them. A listed state needn't be the defect's stable one anywhere in the gap, and at a high charge may include carriers that the host traps beside it. The supercell has 96 atoms, and its images lie 11.0 Å apart. There, at one mean-value k-point, away from Γ, VASP relaxed 81 defect structures with PBEsol, and then, with r²SCAN, each defect's best at each charge that it held. A relaxation stops, often at its first step in the second functional, once it is predicted to gain under 4 meV more in the first or 8 meV in the second, and that gain is counted. One that runs out of steps may have up to 50 meV left. The size correction (after Kumagai and Oba) uses a static permittivity of 8.4 to 13.8 by axis.", "A limit is the Fermi level at which the first of these native defects costs nothing, and says nothing of whether a dopant dissolves or is shallow. The growth may be as rich in F as the element is at 0 K, and isn't limited by the hot gas.", "The remaining notes are on the crystal's structure and ground state.", "The gap in r²SCAN is typically 20 to 30% too narrow, by our tests."], "caution": "Some of these results are doubtful; see the notes after them.", "structure": {"cell": {"a": 10.961, "b": 3.697, "c": 4.064}, "sites": [["Y", "4c", 0.1014, 0.25, 0.2467], ["O", "4c", 0.0165, 0.25, 0.7449], ["F", "4c", 0.2736, 0.25, 0.5884]], "relaxed_in": "r²SCAN", "starting_structure": "a calculated one from the Alexandria database"}, "values": {"host_band_gap_eV": 6.66, "p_type_limit_above_valence_band_eV": 1.7, "n_type_limit_below_conduction_band_eV": 1.06, "growth_for_these_limits": "the best for each doping"}, "ground_state": {"method": "r²SCAN", "program": "our DFT code", "energy_above_hull_meV_per_atom": 19, "magnetic_order": "none"}, "notes_on_the_results": {"notes": ["Aligned by the mean electrostatic potential, HSE06's valence-band top lies 0.73 eV below r²SCAN's, and its conduction-band bottom 0.32 eV above r²SCAN's, whose gap is 5.61 eV with the supercell's settings. The chemical potentials are bounded by the crystal's competing phases, calculated in our DFT code with r²SCAN at 0 K, and by O₂ at 1000 K and 1 bar, with free energies from CODATA and the NIST-JANAF tables. Any lower form of its own formula is ignored.", "The formation energies and limits are from single points in our DFT code with r²SCAN, at the same k-point, on the structures that VASP relaxed in that functional. The elements' energies are our DFT code's too, as the chemical potentials are. The structures, the spins and the orbitals that decide which states count are VASP's. So are r²SCAN's own gap and band edges above.", "p-type limit: 1.70 eV, counted from the valence-band top into the gap. With the Fermi level there, F on O (+) costs nothing. This is in the growth that favours p-type doping most, with chemical potentials, counted from the elements at 0 K, of −8.03 eV for Y, −1.10 eV for O and −3.44 eV for F, in equilibrium with O₂ gas at 1000 K and 1 bar and solid Y₂O₃ from the Materials Project.", "In that growth, with the Fermi level at the valence-band top, the formation energies, in the order in which the donors would pin it, are −1.70 eV for F on O (+), −1.01 eV for the F vacancy (+), −2.02 eV for the O vacancy (2+), −1.78 eV for Y on O (5+), −0.72 eV for Y on F (4+), −0.13 eV for interstitial Y (3+), 1.93 eV for Y on O (4+, spin 1/2), 3.08 eV for Y on F (3+, spin 1/2), 1.59 eV for the O vacancy (+, spin 1/2), 5.58 eV for Y on O (3+), 3.88 eV for interstitial Y (2+, spin 1/2), 3.03 eV for interstitial F (+), 6.79 eV for Y on F (2+), 9.46 eV for Y on O (2+, spin 1/2), 5.71 eV for O on Y (+, spin 1), 10.90 eV for Y on F (+, spin 3/2) and 14.02 eV for Y on O (+, spin 1). F on O (+) has 4 Y at 2.33 to 2.40 Å, 4 O at 2.69 to 2.76 Å and 2 F at 2.70 to 2.77 Å, where O had 4 Y at 2.23 to 2.26 Å, 4 O at 2.74 to 2.80 Å and 2 F at 2.75 to 2.89 Å.", "n-type limit: 1.06 eV, counted from the conduction-band bottom into the gap. With the Fermi level there, O on F (−) costs nothing. This is in the growth that favours n-type doping most, with chemical potentials, counted from the elements at 0 K, of 0.00 eV for Y, −6.51 eV for O and −6.06 eV for F, in equilibrium with elemental Y and solid Y₃O₂F₅ (structure by analogy). The limit depends on how stable solid Y₃O₂F₅ really is, for which only a predicted structure was used.", "In that growth, with the Fermi level at the conduction-band bottom, the formation energies, in the order in which the acceptors would pin it, are −1.06 eV for O on F (−), −1.48 eV for interstitial O (2−), −0.66 eV for interstitial F (−), −0.63 eV for the F vacancy (−), −0.99 eV for the F vacancy (2−, spin 1/2), −0.23 eV for the Y vacancy (3−), −0.20 eV for F on Y (4−), 0.95 eV for O on Y (5−), 4.17 eV for Y on F (5−, spin 1/2), 3.68 eV for Y on O (4−, spin 1/2), 3.81 eV for Y on F (4−, spin 1), 4.11 eV for O on Y (4−, spin 1/2), 3.93 eV for Y on F (3−, spin 1/2), 3.94 eV for Y on O (3−, spin 1), 4.18 eV for F on Y (3−, spin 1/2), 3.99 eV for Y on F (2−), 4.31 eV for the Y vacancy (2−, spin 1/2), 4.32 eV for Y on O (2−, spin 1/2), 6.77 eV for O on Y (3−), 3.48 eV for interstitial O (−, spin 1/2), 4.32 eV for Y on F (−, spin 1/2), 9.46 eV for F on Y (2−), 5.51 eV for Y on O (−, spin 1), 11.20 eV for O on Y (2−, spin 1/2), 14.41 eV for F on Y (−, spin 1/2) and 15.05 eV for O on Y (−). Where a defect costs more at a greater charge, by these energies it never takes that charge with the Fermi level in the gap. O on F (−) has 3 Y at 2.24 Å, 1 O at 2.83 Å and 4 F at 2.83 to 2.93 Å, where F had 3 Y at 2.34 to 2.39 Å, 1 O at 2.75 Å and 4 F at 2.80 Å.", "HSE06 often falls short in a gap this wide. DD-RSH-CAM, a hybrid whose exact exchange follows the crystal's screening in r²SCAN, puts the band edges 8.5 eV apart, by our DFT code and without spin–orbit coupling. In oxides that is often 0.5 eV or more too wide. With its edges in place of HSE06's, the same defects would give a p-type limit of 3.02 eV and an n-type limit of 1.60 eV. In our tests on four oxides and nitrides, published n-type limits lay within about 0.2 eV of DD-RSH-CAM's, and three p-type ones between the two hybrids'.", "F on Y (2+), F on Y (+), O on Y (3+) and O on Y (2+) are left out, since each doesn't hold that charge here, and takes electrons from the valence band or from distant atoms. Whether a defect holds a charge was tested only in PBEsol or r²SCAN, so a state that is left out might be held with the Fermi level between r²SCAN's band edge and HSE06's.", "The remaining notes are on the crystal's structure and ground state.", "The crystal lies 19 meV per atom above another structure of this formula, a measured one (COD 2106385) in space group R-3m."]}, "run_times": {"this_property": ["Our DFT code, r²SCAN single point (12 atoms, 60 k-points): 7 s on 4 vCPUs (AMD EPYC).", "Our DFT code, HSE06 single point (12 atoms, 36 k-points): 25 s on 16 vCPUs (AMD EPYC).", "Our DFT code, r²SCAN single point with band energies (12 atoms, 120 k-points, bands at 4 k-points): 13 s on 4 vCPUs (AMD EPYC).", "Our DFT code, r²SCAN DFPT Γ-point phonons, permittivity and Born charges with their ground state (12 atoms, 60 k-points, further k-points of its own for the field's response): 19 s on 16 vCPUs (AMD EPYC).", "pydefect, finite-size charge corrections, 132 runs: 2 to 4 s each on 4 vCPUs, summing to 5.5 min.", "Our DFT code, r²SCAN DFPT permittivity and Born charges with their ground state (12 atoms, 60 k-points, further k-points of its own for the field's response): 8 s on 16 vCPUs (AMD EPYC).", "Our DFT code, RPA@r²SCAN dielectric matrix at one q-point with its ground state (12 atoms, 4 k-points, 687 empty bands, 150 eV screening cutoff): 11 s on 16 vCPUs (Intel Xeon).", "Our DFT code, DD-RSH-CAM single point (12 atoms, 36 k-points): 19 s on 16 vCPUs (Intel Xeon).", "Our DFT code, r²SCAN single point, 44 runs (1 k-point): from 29 s (96 atoms, charged cell) to 3.8 min (96 atoms, spin-polarised, charged cell) on 4 vCPUs (Intel Xeon), summing to 76 min.", "Its runs, timed or not, include those on the perfect crystal, and any on an element, but not those behind its hull of competing phases."]}}